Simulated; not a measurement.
{"formula": "YSi2", "space_group": "I4_1/amd", "property": "surface energy and work function", "of": {"face": "(1 0 3)", "termination": "Si, with YSi at 0.77 Å beneath it as cut"}, "method": {"name": "r²SCAN on a slab", "program": "dft", "known_error": "In our r²SCAN tests, work functions were 0.2 eV too low on average and up to 0.7 (37 faces of 16 crystals), and five elements' mean surface energies within 21% of measurement; compounds' are untested."}, "notes": ["The surface stress is rough: in our test on one face of a metal, it went from 0.8 to 1.9 N/m with the mesh and the thickness.", "The cut breaks 26.7 Y–Si (3.06 to 3.13 Å) and 8.0 Si–Si (2.34 to 2.38 Å) bonds per nm², for the two new faces together.", "The slab is bare and stoichiometric. A learned potential (PET-OMat) chose its cut and starting positions, from which r²SCAN relaxed it. A reconstruction may have been missed, and no other thickness was tried."], "caution": "The crystal's structure or ground state is in some doubt; see the notes after the results.", "structure": {"origin_choice": 2, "cell": {"a": 3.99, "c": 14.439}, "sites": [["Y", "4a", 0, 0.75, 0.125], ["Si", "8e", 0, 0.25, 0.2925]], "relaxed_in": "r²SCAN", "starting_structure": "a calculated one from the Materials Project", "slab": {"atoms": 30, "thickness_A": 15.4, "surface_cell": {"a": 3.99, "b": 9.59, "gamma": 102.0}}}, "values": {"surface_energy_J_per_m2": 0.68, "work_function_eV": 4.3, "tensile_surface_stress_averaged_over_directions_N_per_m": 1.2, "outer_atoms_move_out_from_slab_middle_A": {"Si": -0.13}}, "measured": ["Measured on YSi2 (phase not stated): work function 3.26 eV.", "Measured on YSi2 (phase not stated): work function 3 eV."], "ground_state": {"method": "r²SCAN", "program": "dft", "energy_above_hull_meV_per_atom": 78, "magnetic_order": "none"}, "notes_on_the_results": {"notes": ["The remaining notes are on the crystal's structure and ground state.", "Learned potentials relaxed some other structures of this formula and put them higher, and DFT didn't calculate them, so one may still be lower."]}, "run_times": {"this_property": ["The learned potential PET-OMat, screening and relaxations of candidate slabs, 3 runs (at most 112 atoms): from 19 s (1 face) to 3.3 min (12 faces) on 16 vCPUs, summing to 4.0 min.", "r²SCAN relaxation in a fixed cell, 3 runs (cell with vacuum): from 29 s (12 atoms, 100 k-points, 4 steps) to 2.7 min (30 atoms, 40 k-points, 6 steps) on 16 vCPUs (AMD EPYC), summing to 4.3 min.", "r²SCAN single point, 3 runs (cell with vacuum): from 6 s (12 atoms, 196 k-points) to 67 s (30 atoms, 84 k-points) on 16 vCPUs (AMD EPYC), summing to 1.7 min.", "r²SCAN single point, 3 runs (6 atoms): from 15 s (1,764 k-points) to 32 s (1,960 k-points) on 4 vCPUs (AMD EPYC), summing to 78 s.", "Together these used 2.8 vCPU-hours.", "These runs were for 3 cuts of its faces together."]}}